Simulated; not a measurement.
{"reaction": "Ir(MeCp)(cod) + NH3 → Ir(NH2)(cod) + MeCpH", "what": "Exchange of MeCp in (1,5-cyclooctadiene)(methylcyclopentadienyl)iridium with NH3, in the gas", "ligands": {"MeCp": "methylcyclopentadienyl", "cod": "1,5-cyclooctadiene", "NH2": "amido"}, "about": "Each species is calculated as one uncharged molecule in vacuum, in its lowest form found, whatever its form in a real solid, liquid or vapour. Molecules are chosen to fill series, and some have never been made.", "series": ["Exchange of MeCp in M(MeCp)(cod) with NH3, in the gas", "Exchange of X in Ir(cod)X with NH3, in the gas"], "method": {"program": "The DFT code, in Gaussian basis sets, with all electrons and scalar relativity (X2C).", "structures": "Shapes, conformers and spins were searched with the learned potential OrbMol-v2. The lowest few of each spin were then relaxed in PBE0-D3(BJ), which also gave the harmonic vibrations. That used x2c-TZVPPall on C and H, and the energies' basis on other atoms.", "energies": "Single points on those structures, each with a search for lower electronic states, in x2c-TZVPPall (quadruple zeta from K on) with added diffuse functions, and with no counterpoise correction. Open shells are unrestricted, and so is a singlet where that lowers it. Each species has the spin that is lowest in ωB97M-V, which is the main method. ωB97M(2) is a double hybrid. Its second-order term can fail badly for a partly filled d shell, above all in the first row.", "CCSD(T)": "On restricted Hartree–Fock orbitals, in x2c-TZVPPall, plus MP2's change on going to x2c-QZVPPall with added diffuse functions. Hf to Hg instead have cc-pwCVTZ-PP and cc-pwCVQZ-PP, with core potentials. The valence is correlated, with any shells just under it, and the rest is frozen. It isn't extrapolated to a complete basis.", "thermal_terms": "An ideal gas at 1 bar, of rigid rotors with PBE0-D3(BJ)'s unscaled harmonic vibrations. The entropy of modes under about 100 cm⁻¹ is damped by Grimme's formula. Only one conformer counts, so entropies and free energies of floppy molecules are rough. All the methods share these terms, and the spin–orbit shift.", "charges_and_bond_orders": "Intrinsic charges and spin populations come from the DFT code's own form of intrinsic atomic orbitals, and bond orders are Wiberg–Mayer indices in similar orbitals.", "spin_orbit_coupling": "Its shift is that of self-consistent two-component PBE0, in a triple-zeta basis with spin–orbit core potentials on heavy atoms. A light degenerate radical has its first-order lowering instead, and a free F, Cl or Br atom has its hydride's shift plus that lowering (an atom's from the DFT code's built-in PBE atom)."}, "check_against_measurements": "This reaction counts as unchecked, as the check had too few cases like it. On 30 measured exchange enthalpies (nearly all the mean, per ligand, of replacing all of a centre's halides, methyls or hydrides with HF or water), ωB97M-V is off by a mean of 5 kJ/mol (11%), and passes the marks that were set beforehand.", "check_of_the_search": "Of 139 random reactions that were searched again, with 2.5 times the effort and other random starts, 0 of 263 species and 2 of 32 saddles came out over 4 kJ/mol lower. The largest fall in a barrier was 41 kJ/mol (13%). The reaction enthalpies moved by a mean of 0.1 kJ/mol (0.04%). That leaves out 1 whose repeat hadn't ended.", "doubts": ["Some of these results are doubtful; see the notes after them."], "products_less_reactants": {"enthalpy_at_298_K_kJ_per_mol": {"ωB97M-V": 234.8, "PBE0-D3(BJ)": 224.2, "r²SCAN-D4": 209.2, "ωB97M(2)": 253.6, "CCSD(T)": 229.8}, "agreement": "The 5 values agree on its sign. They span 44 kJ/mol, or 19% of ωB97M-V's.", "its_parts_kJ_per_mol": {"ωB97M-V electronic energy": 241.8, "spin–orbit shift": -1.9, "PBE0-D3(BJ) zero-point energy": -3.0, "heating to 298 K": -2.1}, "PBE0-D3(BJ)_entropy_at_298_K_J_per_mol_K": 51, "ωB97M-V_Gibbs_energy_at_1_bar_kJ_per_mol": {"298 K": 219, "500 K": 208, "700 K": 197}, "D3(BJ)_dispersion's_part_of_PBE0's_value_kJ_per_mol": 17.7}, "barrier": {"path": "One step, in the reactant's spin, in which one molecule of the co-reactant binds to the centre, and passes a hydrogen to the leaving ligand's donor atom. No other mechanism was searched, and one may be faster. Any complex of the two reactants isn't calculated here. Where a Lewis acid meets a base such as NH3 or H2O, the barrier from their complex can be higher by 100 kJ/mol or more.", "search": "It's the lowest found in 24 tries with the learned potential OrbMol-v2, refined in ωB97M-V. It was followed downhill to both sides in ωB97M-V too.", "check_against_measurements": "This kind of step is unchecked, as the check had no such case. A check on 9 measured activation energies (of β-hydride elimination from alkyls of B, Al and Ga, and of the decay of SiH4, Si2H6 and GeH4) missed its marks, as only 5 gave a saddle in PBE0. With ωB97M-V added for such saddles, 9 of the same cases give one, and ωB97M-V is off by a mean of 10 kJ/mol (6.3%), and most on Si2H6, whose saddle lies under its products. Its changes between like molecules are 83% off, and too few are clear for a verdict.", "notes": ["PBE0-D3(BJ) gave no saddle here that could be followed down to both sides, so for this barrier the structures and vibrations of the saddle and the reactants are ωB97M-V's.", "In enthalpy the saddle lies below the separate products, so parting those takes more than this barrier."], "from_the_separate_reactants_to_the_saddle_without_tunnelling": {"enthalpy_at_298_K_kJ_per_mol": {"ωB97M-V": 149.1, "PBE0-D3(BJ)": 125.4, "r²SCAN-D4": 102.7, "ωB97M(2)": 148.5, "CCSD(T)": 140.7}, "agreement": "The 5 values agree on its sign. They span 46 kJ/mol, or 31% of ωB97M-V's.", "its_parts_kJ_per_mol": {"ωB97M-V electronic energy": 156.9, "spin–orbit shift": -0.5, "ωB97M-V zero-point energy": -2.4, "heating to 298 K": -4.8}, "ωB97M-V_entropy_at_298_K_J_per_mol_K": -161, "ωB97M-V_Gibbs_energy_at_1_bar_kJ_per_mol": {"298 K": 197, "500 K": 230, "700 K": 263}, "D3(BJ)_dispersion's_part_of_PBE0's_value_kJ_per_mol": -12.1}, "saddle_in_ωB97M-V_with_PBE0's_charges_and_orders": {"imaginary_wavenumber_cm⁻¹": 955, "breaking": [{"bond": "N–H", "length_Å": 1.481, "order": 0.32}, {"bond": "Ir–C", "length_Å": 3.187, "order": 0.03}], "forming": [{"bond": "C–H", "length_Å": 1.253, "order": 0.54}, {"bond": "Ir–N", "length_Å": 2.056, "order": 0.55}], "moving_hydrogen's_intrinsic_charge_e": 0.24, "centre's_intrinsic_charge_e": 0.71, "atoms_Å": "Ir 0.000 0.000 0.000; C -3.050 -0.548 -0.741; C -2.699 -1.961 -0.637; C -3.053 -2.980 -1.669; C -1.864 -2.131 0.425; C -1.737 -0.873 1.147; C -2.468 0.084 0.441; H -4.010 -0.222 -1.127; H -2.614 -2.719 -2.634; H -4.133 -3.038 -1.812; H -2.690 -3.968 -1.389; H -1.372 -3.053 0.700; H -1.450 -0.798 2.184; H -2.710 1.074 0.798; C 1.574 1.841 1.824; C 2.396 1.869 0.531; C 1.669 1.163 -0.600; C 1.874 -0.203 -0.915; C 2.798 -1.122 -0.148; C 2.568 -1.045 1.366; C 1.124 -0.702 1.697; C 0.688 0.618 1.913; H 2.223 1.910 2.704; H 0.924 2.716 1.849; H 2.590 2.903 0.244; H 3.374 1.410 0.678; H 1.370 1.809 -1.418; H 1.743 -0.491 -1.955; H 3.845 -0.914 -0.397; H 2.597 -2.140 -0.485; H 3.234 -0.313 1.825; H 2.821 -2.003 1.821; H 0.578 -1.495 2.195; H -0.166 0.761 2.569; N -0.814 0.240 -1.873; H -2.183 -0.251 -1.595; H -1.067 1.214 -2.016; H -0.204 -0.006 -2.646"}}, "rates": {"method": "Transition-state theory for this one path, with no tunnelling or recrossing, for a free precursor molecule in 100 Pa of the co-reactant. It's capped where the step or its reverse would outrun the collisions of hard spheres 5 Å across. Where the two bind by over about 90 kJ/mol, most of the precursor can be held as their complex, and reacts more slowly than this. It's the forward rate alone, in the high-pressure limit, so a small molecule at a reactor's pressure can be far slower, and a surface far faster. The rates aren't checked against measurements, and an error of 10 kJ/mol changes one 8-fold at 300 °C. The methods share their entropies, whose error can be tenfold too, and isn't in the spread.", "200 °C": {"log10_of_the_rate_per_s": {"ωB97M-V": -16.5, "PBE0-D3(BJ)": -15.3, "r²SCAN-D4": -13.7, "ωB97M(2)": -18.6, "CCSD(T)": -15.9}, "spread_across_methods_in_powers_of_ten": 4.9, "in_ωB97M-V": {"set_by": "the products' parting", "ΔH_kJ_per_mol": 234, "log10_of_the_prefactor_of_exp(−ΔH/RT)_per_s": 9.4}}, "300 °C": {"log10_of_the_rate_per_s": {"ωB97M-V": -12.0, "PBE0-D3(BJ)": -11.0, "r²SCAN-D4": -9.7, "ωB97M(2)": -13.7, "CCSD(T)": -11.5}, "spread_across_methods_in_powers_of_ten": 4.1, "in_ωB97M-V": {"set_by": "the saddle", "ΔH_kJ_per_mol": 150, "log10_of_the_prefactor_of_exp(−ΔH/RT)_per_s": 1.6}}, "400 °C": {"log10_of_the_rate_per_s": {"ωB97M-V": -9.9, "PBE0-D3(BJ)": -8.1, "r²SCAN-D4": -6.8, "ωB97M(2)": -10.3, "CCSD(T)": -9.3}, "spread_across_methods_in_powers_of_ten": 3.5, "in_ωB97M-V": {"set_by": "the saddle", "ΔH_kJ_per_mol": 151, "log10_of_the_prefactor_of_exp(−ΔH/RT)_per_s": 1.7}}}, "species": [{"species": "Ir(MeCp)(cod)", "name": "(1,5-cyclooctadiene)(methylcyclopentadienyl)iridium", "formula": "C14H19Ir", "spin": "singlet", "spins_tried": ["singlet", "triplet"], "starts_relaxed": {"by the learned potential": 54, "by DFT, until clearly higher": 5}, "in_PBE0-D3(BJ)": {"bonds_to_the_centre": [{"ligand": "MeCp", "count": 1, "binds": "by 5 of its 5 possible donor atoms", "distances_Å": {"Ir–C": [2.183, 2.233, 2.249, 2.25, 2.278]}, "sum_of_those_bonds'_orders": 1.24, "ligand's_intrinsic_charge_e": -0.36}, {"ligand": "cod", "count": 1, "binds": "by 4 of its 4 possible donor atoms", "distances_Å": {"Ir–C": [2.093, 2.097, 2.099, 2.107]}, "sum_of_those_bonds'_orders": 2.27, "ligand's_intrinsic_charge_e": -0.47}], "angles_degrees": {"MeCp–Ir–cod": [179]}, "centre's_charge_e": {"intrinsic": 0.82, "Bader": 0.56}, "dipole_moment_D": 1.29, "highest_filled_level_eV": -5.58, "orbital_gap_eV": 5.38, "zero_point_energy_kJ_per_mol": 775.9, "entropy_at_298_K_J_per_mol_K": 486, "strongest_harmonic_infrared_bands_[cm⁻¹,km/mol]": [[3008, 136], [3051, 51], [3061, 101], [3113, 65], [3135, 102]], "atoms_Å": "Ir 0.000 0.000 0.000; C -1.849 0.010 -1.281; C -1.508 -1.358 -1.034; C -1.210 -2.384 -2.071; C -1.573 -1.567 0.366; C -1.921 -0.324 0.984; C -2.137 0.645 -0.048; H -1.891 0.470 -2.257; H -0.723 -1.937 -2.939; H -2.131 -2.859 -2.418; H -0.556 -3.162 -1.679; H -1.385 -2.501 0.873; H -2.071 -0.167 2.041; H -2.453 1.666 0.088; C 1.756 2.347 0.798; C 2.321 1.951 -0.564; C 1.443 0.908 -1.237; C 1.700 -0.497 -1.123; C 2.825 -1.079 -0.300; C 2.819 -0.531 1.124; C 1.417 -0.116 1.544; C 0.942 1.230 1.407; H 2.550 2.672 1.483; H 1.090 3.205 0.672; H 2.396 2.831 -1.206; H 3.339 1.567 -0.468; H 1.000 1.235 -2.174; H 1.435 -1.103 -1.987; H 3.795 -0.916 -0.790; H 2.678 -2.161 -0.267; H 3.497 0.321 1.219; H 3.195 -1.287 1.816; H 1.020 -0.673 2.389; H 0.242 1.569 2.167"}}, {"species": "NH3", "name": "ammonia", "formula": "H3N", "smiles": "N", "spin": "singlet"}, {"species": "Ir(NH2)(cod)", "name": "amido(1,5-cyclooctadiene)iridium", "formula": "C8H14IrN", "spin": "singlet", "spins_tried": ["singlet", "triplet"], "starts_relaxed": {"by the learned potential": 54, "by DFT, until clearly higher": 3}, "in_PBE0-D3(BJ)": {"bonds_to_the_centre": [{"ligand": "NH2", "count": 1, "distances_Å": {"Ir–N": 1.942}, "bond_order": 0.75, "relaxed_force_constant_N_per_m": 322, "ligand's_intrinsic_charge_e": -0.43}, {"ligand": "cod", "count": 1, "binds": "by 4 of its 4 possible donor atoms", "distances_Å": {"Ir–C": [2.025, 2.054, 2.112, 2.118]}, "sum_of_those_bonds'_orders": 2.54, "ligand's_intrinsic_charge_e": -0.28}], "angles_degrees": {"N–Ir–cod": [147]}, "centre's_charge_e": {"intrinsic": 0.71, "Bader": 0.63}, "dipole_moment_D": 0.82, "highest_filled_level_eV": -5.69, "orbital_gap_eV": 4.22, "zero_point_energy_kJ_per_mol": 546.7, "entropy_at_298_K_J_per_mol_K": 417, "strongest_harmonic_infrared_bands_[cm⁻¹,km/mol]": [[637, 81], [3020, 89], [3063, 76], [3099, 68], [3126, 65]], "atoms_Å": "Ir 0.000 0.000 0.000; N -0.711 -1.669 0.693; H -0.230 -2.559 0.716; H -1.339 -1.631 1.488; C 2.231 -0.423 -1.859; C 1.655 0.913 -2.353; C 0.356 1.273 -1.654; C 0.330 2.035 -0.462; C 1.542 2.634 0.211; C 2.596 1.566 0.489; C 1.939 0.205 0.648; C 1.834 -0.738 -0.440; H 3.324 -0.436 -1.959; H 1.857 -1.233 -2.489; H 1.485 0.855 -3.429; H 2.380 1.718 -2.207; H -0.519 1.322 -2.298; H -0.600 2.573 -0.269; H 1.212 3.066 1.159; H 1.960 3.462 -0.375; H 3.333 1.523 -0.316; H 3.154 1.811 1.394; H 2.043 -0.231 1.640; H 1.917 -1.795 -0.184"}}, {"species": "MeCpH", "name": "1-methylcyclopentadiene", "formula": "C6H8", "smiles": "CC1=CC=CC1", "spin": "singlet"}], "notes_on_the_results": {"doubts": ["By the learned potential, Ir(NH2)(cod) has a rearranged form, with 1 C–H bond broken, that is about 12 kJ/mol lower. The values are for the intact form."]}, "run_times": ["search over shapes, conformers and spins, with the learned potential OrbMol-v2, 4 runs (4 to 34 atoms): 11 to 262 s each on 4 vCPUs (AMD EPYC).", "PBE0-D3(BJ) relaxations and vibrations, in the DFT code, 2 runs (24 to 34 atoms): 476 to 863 s each on 16 vCPUs (AMD EPYC).", "single points in four functionals, with PBE0's charges and bond orders, in the DFT code, 4 runs (24 to 38 atoms): 305 to 448 s each on 16 vCPUs (AMD EPYC).", "PBE0-D3(BJ) relaxations and vibrations, in the DFT code, 2 runs (4 to 14 atoms): 7 to 38 s each on 4 vCPUs (AMD EPYC).", "single points in four functionals, with PBE0's charges and bond orders, in the DFT code, 3 runs (4 to 14 atoms): 7 to 54 s each on 4 vCPUs (AMD EPYC).", "PBE0 single points without and with spin–orbit coupling, in the DFT code, 3 runs (34 to 38 atoms): 23 to 37 s each on 16 vCPUs (AMD EPYC).", "CCSD(T) in a triple-zeta basis, and MP2 in a quadruple-zeta one, in the DFT code, 4 runs (24 to 38 atoms): 38 to 203 s each on one H200.", "PBE0 single points without and with spin–orbit coupling, in the DFT code, 3 runs (4 to 14 atoms): 3 to 6 s each on 4 vCPUs (AMD EPYC).", "CCSD(T) in a triple-zeta basis, and MP2 in a quadruple-zeta one, in the DFT code, 2 runs (4 atoms): 3 to 4 s each on 4 vCPUs (AMD EPYC).", "PBE0 single points without and with spin–orbit coupling, in the DFT code (24 atoms): 25 s on 8 vCPUs (AMD EPYC).", "CCSD(T) in a triple-zeta basis, and MP2 in a quadruple-zeta one, in the DFT code (14 atoms): 27 s on 16 vCPUs (AMD EPYC).", "search for the saddle point, with the learned potential OrbMol-v2 (38 atoms): 1,429 s on 4 vCPUs (AMD EPYC).", "PBE0-D3(BJ) saddle search and vibrations, in the DFT code (38 atoms): 642 s on 16 vCPUs (AMD EPYC).", "ωB97M-V saddle search, relaxations and vibrations, in the DFT code (38 atoms): 1,151 s on 32 vCPUs (AMD EPYC)."]}